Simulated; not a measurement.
{"formula": "Ba4Ge3S9Cl2", "space_group": "P6_3", "property": "a calculation that gave no result", "of": "a U for most anions' p and metals' d shells, and the gap", "method": {"name": "ACBN0, starting from the crystal as relaxed in r²SCAN+rVV10", "program": "Octopus 16.4", "in_general": "ACBN0 gives most anions' p shells and most metals' filled or filling d shells a U, from their Hartree–Fock energy, self-consistently in PBEsol without spin–orbit coupling. Its orbitals aren't orthogonalised, which can change gaps by 1 eV. A magnet starts from its ground state's order, and its orbitals' states aren't searched. On 67 crystals, four magnetic, our tests missed measured gaps by 0.5 eV on average, and by up to 2.4. Our own scripts read the gaps from them."}, "notes": ["Its times may leave out other runs that it had begun."], "structure": {"cell": {"a": 9.787, "c": 12.058}, "sites": [["Ba", "2b", "1/3", "2/3", 0], ["Ba", "6c", 0.076, 0.3294, 0.6836], ["Ge", "6c", 0.1154, 0.4459, 0.3524], ["S", "6c", 0.0707, 0.7535, 0.9393], ["S", "6c", 0.0863, 0.4241, 0.1738], ["S", "6c", 0.1147, 0.6635, 0.4164], ["Cl", "2a", 0, 0, 0.2196], ["Cl", "2b", "1/3", "2/3", 0.7411]], "relaxed_in": "r²SCAN+rVV10", "starting_structure": "a measured one from the Crystallography Open Database"}, "notes_on_the_results": {"notes": ["The calculation was stopped at our limit on time or memory, which doesn't show that ACBN0 fails here."]}, "run_times": {"this_calculation": ["Octopus, PBEsol ACBN0 self-consistent DFT+U ground state, unfinished (36 atoms, 2×2×2 k-mesh, 58×58×72 real-space grid): 5.8 h on 32 vCPUs (Intel Xeon)."]}}